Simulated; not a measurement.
{"formula": "Sc5Cu4Al", "space_group": "P4/mmm", "property": "phonon-limited electrical resistivity", "method": {"name": "An attempt at harmonic phonons and their coupling to the electrons by linear response in r²SCAN, without spin–orbit coupling", "program": "dft", "known_error": "In our tests, several metals that have been made had an imaginary phonon in PBEsol, and of the 48 that didn't, three had one in r²SCAN."}, "values": {"resistivity_300K_microohm_cm": null}, "structure": {"cell": {"a": 3.237, "c": 16.653}, "sites": [["Sc", "1a", 0, 0, 0], ["Sc", "2g", 0, 0, 0.195], ["Sc", "2g", 0, 0, 0.3889], ["Cu", "2h", 0.5, 0.5, 0.096], ["Cu", "2h", 0.5, 0.5, 0.2944], ["Al", "1d", 0.5, 0.5, 0.5]], "relaxed_in": "r²SCAN", "starting_structure": "a calculated one from the Alexandria database"}, "ground_state": {"method": "r²SCAN", "program": "dft", "energy_above_hull_meV_per_atom": 6, "magnetic_order": "none"}, "notes_on_the_results": {"notes": ["No value is given. In r²SCAN it has an imaginary harmonic phonon, of 3.6i meV at q = (0.5, 0, 0) in the reciprocal axes of the cell that is given. The crystal may distort, or be held by its atoms' own motion, or the functional may be wrong. A mode this small can also come from too few k-points. In that phonon, Cu has 42% of the atoms' mean square displacement, Al 32% and Sc 26%. That displacement is 74% in the plane of a and b and 26% along c. Of the mean square motion between Cu and its nearest neighbours (Sc), 13% is along the bonds and the rest across them."]}, "run_times": {"this_property": ["r²SCAN single point, 2 runs (10 atoms): 10 s (50 k-points) and 26 s (484 k-points) on 4 vCPUs (Intel Xeon).", "r²SCAN relaxation (10 atoms, 256 k-points, 4 steps): 9 s on 16 vCPUs (Intel Xeon).", "r²SCAN DFPT electron–phonon coupling with its ground state, Boltzmann resistivity and Eliashberg equations, stopped early after an imaginary phonon (10 atoms, 432 k-points, 16-point q-mesh): 4.8 min on 60 vCPUs (Intel Xeon).", "Together these used 4.9 vCPU-hours."]}}